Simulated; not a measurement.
{"formula": "Pd3Cu2Zn4", "space_group": "C2/m", "property": "relaxed structure and formation energy", "method": {"name": "r²SCAN", "program": "dft", "known_error": "On alloys and other crystals with few anions or none in our tests, it missed measured formation enthalpies by 0.05 eV per atom and volumes by 1.5% on average. Its competing phases and elements may have used any of our builds. Put on one zero, their energies agreed within 0.13 meV per atom in nine of ten, but about one magnetic run in fifty ended in another state."}, "notes": ["A learned potential took the relaxation's first steps, and DFT finished it. No distortion of lower symmetry was looked for, except any that an order of spins or orbitals brings, so the crystal may be unstable against one.", "The hull is built from a list of measured and predicted phases of these elements, in the same method. Most of those were relaxed by a learned potential and then loosely by DFT, which in a few left the potential's cell as it was.", "In our tests the cohesive energies of 22 transition metals missed by 0.4 eV per atom on average, and a compound carries its elements' errors in proportion.", "The states at the Fermi level are averaged over about 0.1 eV.", "A label such as Pd1 counts that element's sites, in the structure's order.", "The formation energy is relative to fcc Pd (ferromagnetic in r²SCAN, unlike the real metal; the moments lower that metal by about 10 meV per Pd atom), fcc Cu and hcp Zn.", "Our list of phases has no other structure of this formula, so none was compared."], "structure": {"cell": {"a": 8.198, "b": 3.851, "c": 7.954, "beta": 104.33}, "sites": [["Pd", "2a", 0, 0, 0], ["Pd", "4i", 0.3307, 0, 0.4248], ["Cu", "4i", 0.3355, 0, 0.7809], ["Zn", "4i", 0.0079, 0, 0.3372], ["Zn", "4i", 0.334, 0, 0.1072]], "relaxed_in": "r²SCAN", "before_relaxation": {"source": "a calculated one from the Alexandria database", "space_group": "C2/m", "cell": {"a": 8.363, "b": 3.938, "c": 7.986, "beta": 105.32}, "sites": [["Pd", "2a", 0, 0, 0], ["Pd", "4i", 0.3302, 0, 0.4257], ["Cu", "4i", 0.3355, 0, 0.7796], ["Zn", "4i", 0.0072, 0, 0.3377], ["Zn", "4i", 0.3345, 0, 0.1062]]}}, "values": {"formation_energy_eV_per_atom": -0.351, "energy_above_hull_meV_per_atom": 75, "cohesive_energy_eV_per_atom": 3.24, "band_gap_eV": 0.0, "states_at_fermi_level_per_eV_per_atom": 0.28, "unenhanced_sommerfeld_coefficient_mJ_per_K2_per_mol_of_atoms": 0.65, "density_g_per_cm3": 9.66, "volume_Å3_per_atom": 13.52, "magnetic_order": "none", "dimensions_of_bonding": 3, "is_polar": false, "nearest_neighbours_Å": {"Pd–Zn": 2.53, "Cu–Zn": 2.6}, "neighbours": {"Pd1": "8 Zn (4 at 2.62, 2 at 2.66 and 2 at 2.67 Å) and 4 Cu at 2.72 Å [cuboctahedron]", "Pd2": "6 Zn at 2.53 to 2.79 Å, 3 Cu (2 at 2.67 and 1 at 2.82 Å) and 3 Pd (1 at 2.74 and 2 at 2.77 Å) [cuboctahedron]", "Cu": "7 Zn at 2.60 to 2.74 Å and 5 Pd (2 at 2.67, 2 at 2.72 and 1 at 2.82 Å) [cuboctahedron]", "Zn1": "6 Pd at 2.56 to 2.79 Å, 3 Cu (2 at 2.61 and 1 at 2.74 Å) and 3 Zn (1 at 2.63 and 2 at 2.79 Å) [cuboctahedron]", "Zn2": "4 Pd (1 at 2.53, 2 at 2.62 and 1 at 2.66 Å), 4 Cu (1 at 2.60, 1 at 2.63 and 2 at 2.65 Å) and 4 Zn (2 at 2.71 and 2 at 2.79 Å) [cuboctahedron]"}, "shortest_distances_of_other_pairs_Å": {"Cu–Cu": 3.84}, "lowest_mixture_of_other_formulas": [{"formula": "PdZn", "space_group": "P4/mmm", "share_of_atoms": 0.667, "formation_energy_eV_per_atom": -0.596, "structure_is_from": "the Materials Project"}, {"formula": "Cu3Zn", "space_group": "Pm-3m", "share_of_atoms": 0.257, "formation_energy_eV_per_atom": -0.076, "structure_is_by_analogy": true}, {"formula": "Cu5Zn8", "space_group": "I-43m", "share_of_atoms": 0.076, "formation_energy_eV_per_atom": -0.126, "structure_is_from": "the Materials Project"}], "energy_above_that_mixture_meV_per_atom": 75}, "notes_on_the_results": {"notes": ["No lower state came from starting with parallel spins."]}, "run_times": {"relaxation_and_ground_state": ["The learned potential PET-MAD, first guess at the structure, which DFT may not use (9 atoms): 10 s on 4 vCPUs (Intel Xeon).", "r²SCAN single point, 2 runs (9 atoms): 11 s (288 k-points, light settings) and 12 s (72 k-points, spin-polarised) on 4 vCPUs.", "r²SCAN single point, 3 runs (9 atoms): from 7 s (288 k-points, spin-polarised, light settings) to 13 s (768 k-points) on 16 vCPUs (AMD EPYC), summing to 29 s.", "r²SCAN relaxation, 2 runs (9 atoms, 6 steps): 13 s (300 k-points) and 37 s (768 k-points) on 16 vCPUs (AMD EPYC).", "r²SCAN single point with band energies (9 atoms, 384 k-points, bands at 533 k-points): 12 s on 16 vCPUs (AMD EPYC).", "Together these used 26 vCPU-minutes."]}}